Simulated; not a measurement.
{"formula": "AgBiMo4O14", "space_group": "I4", "property": "phonon spectrum", "method": {"name": "harmonic phonons by finite displacements in r²SCAN", "program": "Our DFT code for the forces and phonopy 4.13 for the dynamical matrices, with our own scripts for the force constants, their interpolation and the sums", "known_error": "In our tests of r²SCAN, 11 of 136 crystals with a measured structure had an imaginary mode, and in 7 crystals whose lowest mode was at 20i to 73i cm⁻¹, VASP's lay within 9 cm⁻¹ of it. Those tests had phonopy's usual interpolation, and not this one, which hasn't been tested against measurement. It's least sure for the softest sound waves, which it can make too stiff or too soft, above all in layers, chains or molecules."}, "notes": ["The force constants are from frozen waves at 4 distinct wavevectors, on a superlattice that is at least 15 Å across.", "The LO–TO splitting is from Born charges and ε∞ found by perturbation theory in our DFT code with r²SCAN.", "The optical frequencies at Γ are without the shift of the longitudinal modes.", "The zone's boundary is listed only where a wave doubles the cell.", "A negative frequency is an imaginary one.", "Wavevectors q are in the reciprocal axes of the conventional cell.", "The vibrations are calculated without spin–orbit coupling, which can shift them with such heavy atoms.", "The remaining notes are on the crystal's structure and ground state.", "r²SCAN puts Cu's and Ag's filled d levels too high, so such a compound's gap is typically 0.8 to 1.5 eV too narrow, and can close.", "With spin–orbit coupling a gap in r²SCAN is usually too narrow, so it needn't be nearer the real one than the gap without."], "caution": "Some of these results are doubtful; see the notes after them.", "structure": {"cell": {"a": 8.939, "c": 8.26}, "sites": [["Ag", "2a", 0, 0, 0.0025], ["Bi", "2a", 0, 0, 0.4089], ["Mo", "8c", 0.1226, 0.3333, 0.7178], ["O", "4b", 0, 0.5, 0.1828], ["O", "8c", 0.0656, 0.2449, 0.8917], ["O", "8c", 0.1039, 0.2095, 0.5556], ["O", "8c", 0.1097, 0.8091, 0.2365]], "relaxed_in": "r²SCAN", "starting_structure": "a calculated one from the Open Quantum Materials Database"}, "values": {"has_imaginary_modes": true, "most_imaginary_frequency_cm-1": -21, "most_imaginary_at": "Γ", "highest_frequency_cm-1": 988, "optical_frequencies_at_gamma_cm-1": [-21, 35, 35, 50, 55, 62, 62, 64, 77, 82, 82, 87, 95, 95, 104, 125, 125, 129, 129, 153, 164, 173, 188, 202, 202, 227, 250, 285, 285, 291, 305, 305, 308, 323, 328, 328, 330, 334, 334, 347, 351, 400, 411, 787, 787, 810, 828, 831, 831, 874, 903, 903, 929, 963, 971, 977, 977], "highest_longitudinal_frequency_at_gamma_cm-1": 988, "frequencies_at_zone_boundary_cm-1": {"q = (1/2, 1/2, 0)": [-21, 12, 25, 26, 39, 40, 47, 57, 65, 67, 71, 76, 78, 83, 101, 105, 109, 115, 120, 128, 135, 147, 170, 170, 200, 203, 211, 214, 216, 229, 273, 285, 294, 300, 305, 321, 323, 328, 328, 330, 333, 338, 342, 347, 405, 408, 775, 796, 825, 828, 843, 875, 877, 900, 929, 963, 967, 968, 978, 985], "q = (1/2, 0, 1/2)": [1, 12, 26, 29, 41, 46, 56, 58, 61, 62, 68, 77, 86, 90, 96, 101, 106, 112, 118, 128, 139, 146, 165, 171, 196, 204, 207, 216, 219, 222, 289, 292, 298, 300, 305, 309, 318, 324, 325, 330, 334, 339, 343, 348, 404, 405, 787, 792, 822, 828, 838, 876, 885, 895, 906, 966, 966, 973, 977, 986], "q = (0, 0, 1)": [11, 11, 39, 40, 52, 52, 58, 58, 62, 65, 76, 79, 83, 83, 107, 111, 111, 116, 125, 125, 160, 165, 165, 175, 188, 203, 203, 220, 224, 247, 290, 290, 303, 303, 303, 304, 316, 316, 318, 319, 338, 338, 338, 341, 397, 414, 790, 790, 829, 841, 841, 872, 892, 892, 910, 960, 967, 977, 977, 984]}, "dispersion_cm-1": {"(ζ, 0, 0)": {"ζ = 0": [-21, 0, 0, 0, 35, 36, 50, 55, 62, 64, 64, 77, 82, 87, 89, 95, 104, 114, 125, 125, 129, 153, 164, 172, 173, 188, 202, 202, 227, 250, 285, 287, 291, 305, 308, 312, 323, 328, 329, 330, 334, 335, 347, 351, 400, 411, 787, 809, 810, 828, 831, 874, 890, 903, 929, 957, 963, 971, 977, 987], "ζ = 1/4*": [-25, 10, 23, 26, 35, 41, 46, 54, 63, 66, 73, 76, 78, 84, 93, 97, 106, 111, 126, 129, 134, 149, 162, 173, 180, 195, 202, 206, 224, 240, 286, 289, 292, 304, 307, 314, 322, 326, 328, 331, 333, 337, 346, 349, 402, 409, 786, 802, 818, 830, 831, 874, 889, 901, 930, 955, 965, 971, 978, 986], "ζ = 1/2*": [-21, -7, 26, 29, 42, 48, 52, 58, 63, 67, 70, 77, 88, 89, 92, 104, 110, 115, 124, 129, 143, 151, 159, 172, 197, 203, 207, 216, 219, 223, 287, 290, 295, 302, 305, 313, 320, 324, 326, 332, 335, 338, 339, 346, 403, 407, 786, 796, 827, 831, 836, 874, 886, 897, 926, 956, 966, 972, 978, 986], "ζ = 1": [11, 11, 39, 40, 52, 52, 58, 58, 62, 65, 76, 79, 83, 83, 107, 111, 111, 116, 125, 125, 160, 165, 165, 175, 188, 203, 203, 220, 224, 247, 290, 290, 303, 303, 303, 304, 316, 316, 318, 319, 338, 338, 338, 341, 397, 414, 790, 790, 829, 841, 841, 872, 892, 892, 910, 960, 967, 977, 977, 984]}, "(ζ, ζ, 0)": {"ζ = 0": [-21, 0, 0, 0, 35, 36, 50, 55, 62, 64, 64, 77, 82, 87, 89, 95, 104, 114, 125, 125, 129, 153, 164, 172, 173, 188, 202, 202, 227, 250, 285, 287, 291, 305, 308, 312, 323, 328, 329, 330, 334, 335, 347, 351, 400, 411, 787, 809, 810, 828, 831, 874, 890, 903, 929, 957, 963, 971, 977, 987], "ζ = 1/8*": [-23, 8, 12, 28, 30, 37, 48, 53, 62, 67, 70, 75, 81, 83, 90, 96, 106, 111, 126, 127, 130, 151, 163, 173, 177, 192, 202, 203, 225, 245, 285, 288, 292, 307, 308, 311, 323, 327, 329, 330, 334, 336, 347, 350, 401, 411, 785, 806, 814, 829, 831, 874, 888, 902, 930, 958, 963, 971, 977, 987], "ζ = 1/4*": [-22, 3, 18, 26, 35, 39, 49, 60, 64, 67, 71, 77, 80, 81, 93, 97, 106, 112, 126, 129, 131, 149, 163, 175, 187, 198, 205, 209, 221, 234, 281, 288, 292, 305, 308, 313, 322, 326, 329, 331, 333, 337, 345, 348, 403, 410, 780, 801, 820, 829, 835, 874, 885, 901, 930, 959, 965, 970, 978, 986], "ζ = 1/2": [-21, 12, 25, 26, 39, 40, 47, 57, 65, 67, 71, 76, 78, 83, 101, 105, 109, 115, 120, 128, 135, 147, 170, 170, 200, 203, 211, 214, 216, 229, 273, 285, 294, 300, 305, 321, 323, 328, 328, 330, 333, 338, 342, 347, 405, 408, 775, 796, 825, 828, 843, 875, 877, 900, 929, 963, 967, 968, 978, 985]}, "(0, 0, ζ)": {"ζ = 0": [-21, 0, 0, 0, 35, 35, 50, 56, 62, 62, 68, 81, 82, 82, 87, 95, 95, 125, 125, 129, 129, 139, 161, 164, 179, 192, 201, 201, 227, 250, 285, 285, 291, 305, 305, 308, 323, 328, 328, 330, 334, 334, 348, 364, 401, 411, 787, 787, 810, 831, 831, 857, 874, 903, 903, 963, 971, 977, 977, 988], "ζ = 1/4*": [-23, 9, 16, 31, 34, 45, 49, 53, 59, 63, 71, 81, 85, 86, 87, 91, 99, 120, 128, 128, 134, 140, 164, 164, 183, 192, 200, 203, 226, 249, 285, 289, 294, 302, 307, 308, 322, 322, 328, 332, 333, 339, 343, 361, 401, 411, 786, 789, 813, 830, 834, 862, 874, 900, 902, 962, 971, 975, 979, 988], "ζ = 1/2*": [-11, 12, 34, 41, 41, 46, 54, 56, 58, 66, 71, 80, 84, 87, 94, 100, 103, 121, 123, 131, 134, 155, 163, 168, 190, 197, 198, 205, 225, 248, 289, 290, 298, 300, 305, 306, 316, 322, 326, 333, 334, 335, 340, 352, 400, 411, 787, 792, 819, 832, 839, 874, 876, 895, 899, 961, 970, 975, 980, 987], "ζ = 1": [11, 11, 39, 40, 52, 52, 58, 58, 62, 65, 76, 79, 83, 83, 107, 111, 111, 116, 125, 125, 160, 165, 165, 175, 188, 203, 203, 220, 224, 247, 290, 290, 303, 303, 303, 304, 316, 316, 318, 319, 338, 338, 338, 341, 397, 414, 790, 790, 829, 841, 841, 872, 892, 892, 910, 960, 967, 977, 977, 984]}}, "density_of_states": {"bin_width_cm-1": 50, "percent_of_modes": [9, 15, 11, 6, 8, 5, 18, 1, 3, 0, 0, 0, 0, 0, 0, 3, 5, 5, 2, 8], "percent_imaginary": 1.4}, "mean_frequency_cm-1": null, "zero_point_energy_meV_per_atom": null, "vibrational_entropy_J_per_K_mol_atoms": null, "isochoric_heat_capacity_J_per_K_mol_atoms": null}, "ground_state": {"method": "r²SCAN", "program": "our DFT code", "energy_above_hull_meV_per_atom": 45, "magnetic_order": "none"}, "notes_on_the_results": {"notes": ["For the interpolation, each force constant, apart from the dipoles' part, which is summed by Ewald's method, is shared among its pair's periodic images, with weights that fall as the seventh power of their distance, and the shares are then adjusted to meet Born and Huang's conditions of rotational invariance and zero stress. That leaves the modes at the superlattice's own wavevectors as they were calculated.", "There are imaginary modes at 2 of the 4 wavevectors that were calculated. The lowest calculated mode is 21i cm⁻¹ at Γ. It has 68% of its kinetic energy on O and 32% on Mo. O moves furthest. So the crystal would probably distort at 0 K, unless zero-point motion prevents it. Heat can make such a structure stable, which harmonic phonons can't show.", "The sums over the modes don't count as values, since they need every mode to be real. With every imaginary mode, which is 1.4% of all, taken as a real one of the same size, the sums over the zone give a mean frequency of 351 cm⁻¹, a zero-point energy of 65.3 meV per atom, and at 298 K an entropy of 28.3 and a heat capacity of 19.0 J/(K·mol of atoms). The lowest gap in the spectrum runs from 250 to 273 cm⁻¹.", "The dispersion's lines are in the reciprocal axes of the conventional cell, and run from Γ up to the wave that doubles the primitive cell. A point with * is interpolated, which is least sure for the lowest branches, and can make a real mode imaginary, or an imaginary one real. At ζ = 0 the longitudinal modes have their shift for that direction. A mode with * that lies below the lowest calculated one may be the interpolation's own error."]}, "run_times": {"this_property": ["Our DFT code, r²SCAN single point (20 atoms, 4×4×4 k-mesh): 24 s on 4 vCPUs (AMD EPYC).", "Our DFT code, r²SCAN single point, 138 runs: from 11 s (20 atoms, 4×4×4 k-mesh) to 41 s (40 atoms, 32 k-points) on 16 vCPUs (AMD EPYC), summing to 57 min.", "Our DFT code, r²SCAN DFPT permittivity and Born charges with their ground state (20 atoms, 45 k-points, further k-points of its own for the field's response): 13 s on 16 vCPUs (AMD EPYC).", "phonopy, phonon spectrum and thermal properties from given force constants (20 atoms): 5 s on 4 vCPUs (AMD EPYC).", "phonopy, phonon spectrum and thermal properties from given force constants (20 atoms): 37 s on 1 vCPU (Intel Xeon).", "phonopy, phonon density of states from given force constants (20 atoms): 10 s on 1 vCPU (Intel Xeon).", "phonopy, phonon dispersion from given force constants (20 atoms): 1 s on 1 vCPU (Intel Xeon).", "Together these used 15 vCPU-hours."]}}